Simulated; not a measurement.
{"material": "amorphous SiO₂/largely crystalline HfO₂ with an oxide layer of 50% Hg and 50% Zr", "family": "dipole layers between amorphous silica and largely crystalline hafnia", "design": {"dopant": "Zr", "codopant": "Hg", "share": 50}, "added_cations_1e14_per_cm2": {"Hg": 3.63, "Zr": 3.63}, "method": "Learned potentials made this structure. NEP89 quenched the two films, and PET-MAD relaxed them, and then, with every mass set to 25 u, melted the middle of the stack at 5000 K, held it at 3200 K for 4.5 ps, cooled it to 1400 K in 9 ps and then to 100 K, and relaxed it. r²SCAN at 500 eV (PAW, Γ point, dipole correction) then relaxed it for up to 12 steps, towards 0.12 eV/Å. Atoms tagged 0 stayed where the potentials put them, and those tagged 2 moved as one body. The undoped stacks' and crystalline oxides' values were calculated beforehand in the DFT code, with the same PAW files. A threshold shift is the vacuum step of a blank, which is the same stack with a layer of HfO₂, less this stack's.", "check_against_measurements": "This method missed its check: for six elements, differences between mean shifts were 0.32 V off, where 0.25 was allowed and predicting no change gives 0.44. That supports a large change's direction, and not its size. The other quantities are unchecked. No measured shift was compared for Hg. No measured shift was compared for Zr.", "limits": "There is no silicon channel, gate metal or fixed charge, and the layer was put at the interface by hand. The potentials have no explicit long-range electrostatics. PET-MAD's energies favour large dipoles more than r²SCAN's do, so it probably exaggerates differences between layers. The slab's free faces can set its gap. The melt's height is fixed by an assumed volume for each oxide, which the added thickness mostly repeats.", "note": "This is one small glass. Its step scatters from glass to glass by 0.6 to 1.2 V, depending on the layer, so only the mean of many is a prediction. A state's shares are as the DFT code divides it among the atoms, and another division would give other shares.", "zero_of_the_shifts": "The blank only adds HfO₂ to HfO₂, which should shift nothing, yet its vacuum step lies 0.26 ± 0.05 V from that of the stack with no layer, for an unknown cause. So the zero of these shifts is unsure by about that much, and those from the blank were mostly more negative than the measured ones.", "left_out_of_the_mean_because": "the gap was under 0.2 eV", "r2SCAN": {"vacuum_step_hafnia_less_silica_eV": -1.004, "slab_gap_eV": 0.035, "highest_filled_state_shares": {"O": 0.95, "Si": 0.0, "Hf": 0.05, "Zr": 0.0, "Hg": 0.0}, "lowest_empty_state_shares": {"O": 0.78, "Si": 0.02, "Hf": 0.0, "Zr": 0.0, "Hg": 0.19}, "threshold_shift_V": -0.613, "largest_force_left_eV_per_angstrom": 0.309, "dopants": {"Hg": {"effective_coordination_number": 2.07, "oxygen_bond_angstrom": 2.08, "share_of_its_oxygens_on_Si": 0.62, "share_of_its_oxygens_on_Hf": 0.38}, "Zr": {"effective_coordination_number": 4.82, "oxygen_bond_angstrom": 2.044, "share_of_its_oxygens_on_Si": 0.47, "share_of_its_oxygens_on_Hf": 0.41}}, "Si_O_Si_bridges": 40, "oxygens_on_one_Si": 16, "O_O_bonds": 0}, "structure_from_the_learned_potentials": {"cell_angstrom": [10.5, 10.5, 29.0], "elements": "O O O O Si O Si O O O O O Si O O Si Si Si O Si Si O O O Si O Si O O Si O O O Si O O O O O Si Si O O Si O O O O O Si Si O O O O O O Si Si O Si O O O Si Si O O Si O O Si O O Hf Hf O O O O O O O O O Hf Hf O Hf O Hf Hf Hf Hf O O Hf O Hf O O O O O O O O Hf Hf O Hf Hf Hf O O O Hf O O O O O O Hf O Hf O O O O O O Hf Hf O O O Hf O O O O Hf Hf O O Zr O O O O Hg Hg Zr O Hg Zr O O O Zr O O Hg", "tags": "10110000110111101011100100001110110111110001000101110100000011100101001011211212112221121211122221221211121222221122222121121111121221211112221211111111111111111111", "positions_angstrom": [[3.218, 5.596, 10.315], [8.443, 6.073, 7.736], [3.218, 4.977, 15.842], [5.05, 10.348, 11.587], [9.724, 2.888, 8.218], [2.887, 0.908, 7.922], [4.263, 3.494, 6.89], [10.034, 6.24, 5.726], [9.41, 0.911, 11.917], [0.144, 9.099, 12.648], [4.219, 4.968, 6.223], [9.85, 6.33, 10.347], [3.637, 1.755, 9.11], [3.989, 8.223, 10.199], [10.434, 6.045, 13.113], [7.697, 0.242, 5.748], [8.61, 1.974, 11.029], [8.454, 5.959, 6.103], [2.939, 3.39, 13.316], [0.425, 6.032, 11.56], [5.171, 6.579, 13.193], [3.634, 6.554, 8.085], [2.22, 6.694, 5.921], [7.039, 1.537, 10.964], [1.938, 1.7, 6.836], [7.77, 4.581, 5.513], [6.352, 8.117, 6.007], [4.83, 7.526, 5.863], [5.654, 6.326, 9.742], [6.003, 0.461, 10.429], [7.676, 4.972, 10.007], [3.028, 2.708, 6.134], [8.917, 8.773, 8.856], [8.964, 5.521, 9.218], [8.655, 2.882, 7.03], [9.184, 2.004, 9.48], [4.761, 8.117, 12.802], [3.822, 5.699, 13.033], [2.947, 2.1, 10.514], [6.294, 5.264, 10.794], [7.491, 9.409, 8.39], [9.236, 10.458, 5.304], [0.541, 7.594, 7.821], [1.224, 8.819, 11.524], [6.641, 9.567, 5.275], [3.904, 3.24, 8.482], [10.012, 4.357, 8.852], [6.781, 9.718, 9.777], [6.643, 8.289, 7.59], [4.097, 6.702, 9.603], [5.871, 7.474, 16.089], [2.626, 9.538, 11.96], [7.672, 0.173, 7.382], [0.799, 9.265, 10.014], [0.144, 10.117, 7.589], [0.609, 8.67, 5.42], [5.844, 3.1, 6.719], [0.024, 8.908, 8.669], [0.727, 7.261, 6.221], [7.322, 1.73, 5.195], [7.571, 1.725, 15.57], [8.63, 3.418, 11.768], [1.336, 4.67, 11.735], [1.306, 0.767, 5.664], [0.179, 10.134, 5.958], [4.126, 9.017, 11.604], [0.671, 2.4, 7.637], [8.947, 2.492, 16.077], [3.73, 6.478, 6.487], [7.495, 7.1, 5.461], [5.063, 1.036, 9.264], [7.357, 3.101, 6.102], [7.755, 3.854, 18.58], [2.548, 4.083, 18.917], [7.308, 7.064, 23.377], [0.8, 3.481, 19.714], [1.057, 6.525, 17.825], [8.456, 1.814, 23.804], [7.307, 0.97, 17.032], [8.782, 3.566, 21.992], [7.28, 1.601, 19.676], [9.951, 8.833, 20.172], [3.205, 5.311, 23.802], [0.808, 3.562, 21.799], [0.769, 8.814, 23.757], [0.529, 0.044, 19.643], [8.692, 2.147, 18.281], [8.457, 8.812, 23.805], [6.136, 3.493, 19.6], [6.056, 3.566, 21.792], [3.431, 8.941, 18.269], [3.486, 2.07, 18.377], [9.772, 7.027, 19.301], [7.308, 3.564, 23.378], [3.211, 8.818, 23.801], [6.015, 8.816, 23.746], [4.647, 8.816, 22.271], [9.811, 0.286, 17.997], [9.899, 8.815, 22.282], [3.21, 1.815, 23.8], [2.439, 2.101, 16.682], [3.527, 3.564, 21.984], [7.037, 8.531, 15.785], [10.282, 5.213, 20.124], [1.898, 1.645, 19.558], [3.532, 7.065, 21.992], [3.816, 6.989, 18.602], [4.647, 1.816, 22.271], [7.311, 0.063, 23.378], [0.766, 1.816, 23.759], [9.899, 1.816, 22.284], [2.061, 3.563, 23.381], [5.994, 0.075, 19.591], [0.569, 1.228, 14.496], [8.78, 7.068, 21.986], [6.01, 5.315, 23.749], [2.061, 7.064, 23.382], [6.058, 7.063, 21.79], [0.81, 7.067, 21.798], [5.273, 5.291, 20.115], [3.53, 0.067, 21.984], [1.728, 7.011, 14.96], [4.771, 1.873, 20.155], [2.065, 0.064, 23.383], [4.454, 0.23, 18.176], [6.008, 7.032, 19.397], [1.515, 7.236, 11.453], [9.937, 1.902, 20.145], [7.098, 9.236, 18.613], [0.763, 5.319, 23.75], [4.946, 8.8, 20.074], [8.453, 5.317, 23.801], [4.644, 5.314, 22.273], [8.301, 9.504, 16.937], [6.015, 1.817, 23.745], [7.909, 6.661, 19.532], [2.067, 9.354, 19.553], [2.788, 5.608, 17.695], [4.486, 8.319, 16.376], [8.783, 0.064, 21.992], [0.809, 0.064, 21.802], [6.058, 0.064, 21.792], [0.599, 2.475, 16.041], [9.895, 5.318, 22.277], [5.353, 3.993, 11.083], [9.436, 7.89, 17.516], [9.747, 0.03, 13.685], [0.01, 3.165, 17.914], [0.604, 4.122, 14.972], [6.454, 2.687, 14.968], [2.008, 9.254, 16.877], [3.966, 9.85, 15.038], [4.928, 3.885, 15.494], [0.654, 8.029, 16.24], [9.811, 9.297, 15.427], [3.279, 1.453, 13.871], [1.942, 5.344, 13.915], [6.386, 6.05, 12.247], [5.658, 6.546, 14.747], [6.116, 6.588, 17.404], [3.348, 3.928, 11.351], [4.954, 3.363, 17.987], [7.959, 0.549, 14.548], [9.692, 3.761, 13.411]]}, "structure_after_r2SCAN": {"cell_angstrom": [10.5, 10.5, 29.0], "elements": "O O O O Si O Si O O O O O Si O O Si Si Si O Si Si O O O Si O Si O O Si O O O Si O O O O O Si Si O O Si O O O O O Si Si O O O O O O Si Si O Si O O O Si Si O O Si O O Si O O Hf Hf O O O O O O O O O Hf Hf O Hf O Hf Hf Hf Hf O O Hf O Hf O O O O O O O O Hf Hf O Hf Hf Hf O O O Hf O O O O O O Hf O Hf O O O O O O Hf Hf O O O Hf O O O O Hf Hf O O Zr O O O O Hg Hg Zr O Hg Zr O O O Zr O O Hg", "tags": "10110000110111101011100100001110110111110001000101110100000011100101001011211212112221121211122221221211121222221122222121121111121221211112221211111111111111111111", "positions_angstrom": [[3.04, 5.646, 10.341], [8.443, 6.073, 7.736], [2.984, 4.89, 15.845], [4.954, 10.292, 11.579], [9.724, 2.888, 8.218], [2.887, 0.908, 7.922], [4.263, 3.494, 6.89], [10.034, 6.24, 5.726], [9.523, 1.629, 12.271], [-0.198, 9.415, 12.35], [4.219, 4.968, 6.223], [9.728, 6.311, 10.339], [3.623, 1.764, 9.112], [3.825, 8.228, 10.222], [9.862, 5.729, 13.062], [7.697, 0.242, 5.748], [8.543, 2.097, 11.006], [8.454, 5.959, 6.103], [2.866, 3.309, 13.25], [0.178, 5.962, 11.623], [5.079, 6.511, 13.204], [3.634, 6.554, 8.085], [2.22, 6.694, 5.921], [7.106, 1.371, 11.086], [1.938, 1.7, 6.836], [7.77, 4.581, 5.513], [6.352, 8.117, 6.007], [4.83, 7.526, 5.863], [5.537, 6.361, 9.835], [5.961, 0.404, 10.471], [7.536, 4.938, 9.901], [3.028, 2.708, 6.134], [8.92, 8.807, 8.905], [8.903, 5.489, 9.19], [8.655, 2.882, 7.03], [9.173, 1.998, 9.506], [4.698, 8.047, 12.791], [3.714, 5.653, 13.007], [2.855, 2.102, 10.477], [6.183, 5.239, 10.8], [7.491, 9.409, 8.39], [9.236, 10.458, 5.304], [0.541, 7.594, 7.821], [1.07, 8.848, 11.567], [6.641, 9.567, 5.275], [3.904, 3.24, 8.482], [10.012, 4.357, 8.852], [6.731, 9.695, 9.764], [6.643, 8.289, 7.59], [3.974, 6.709, 9.628], [5.624, 7.34, 16.136], [2.501, 9.438, 12.078], [7.672, 0.173, 7.382], [0.885, 9.144, 9.983], [0.144, 10.117, 7.589], [0.609, 8.67, 5.42], [5.844, 3.1, 6.719], [0.024, 8.908, 8.669], [0.727, 7.261, 6.221], [7.322, 1.73, 5.195], [7.355, 1.622, 15.47], [8.447, 3.666, 11.532], [1.184, 4.681, 11.81], [1.306, 0.767, 5.664], [0.179, 10.134, 5.958], [4.008, 8.972, 11.649], [0.671, 2.4, 7.637], [8.743, 2.348, 15.994], [3.73, 6.478, 6.487], [7.495, 7.1, 5.461], [5.078, 1.113, 9.342], [7.357, 3.101, 6.102], [7.443, 3.658, 18.566], [2.232, 3.89, 19.038], [6.977, 6.854, 23.411], [0.459, 3.277, 19.761], [0.842, 6.285, 17.768], [8.125, 1.604, 23.839], [7.105, 0.776, 16.873], [8.451, 3.355, 22.026], [6.94, 1.381, 19.576], [9.606, 8.638, 20.211], [2.874, 5.1, 23.836], [0.477, 3.351, 21.833], [0.438, 8.603, 23.792], [0.195, -0.159, 19.693], [8.393, 1.969, 18.25], [8.126, 8.602, 23.839], [5.842, 3.298, 19.622], [5.725, 3.356, 21.826], [3.115, 8.74, 18.262], [3.167, 1.89, 18.448], [9.45, 6.821, 19.368], [6.977, 3.354, 23.412], [2.88, 8.607, 23.835], [5.684, 8.605, 23.78], [4.316, 8.606, 22.306], [9.497, 0.083, 18.025], [9.568, 8.604, 22.317], [2.88, 1.604, 23.835], [2.208, 2.065, 16.715], [3.196, 3.354, 22.018], [6.779, 8.415, 15.838], [9.942, 5.003, 20.149], [1.554, 1.436, 19.565], [3.201, 6.854, 22.026], [3.526, 6.799, 18.629], [4.316, 1.606, 22.306], [6.98, -0.147, 23.412], [0.436, 1.605, 23.794], [9.568, 1.605, 22.318], [1.73, 3.352, 23.416], [5.621, -0.109, 19.676], [0.415, 0.984, 14.692], [8.449, 6.857, 22.021], [5.68, 5.105, 23.783], [1.73, 6.854, 23.417], [5.727, 6.852, 21.824], [0.479, 6.857, 21.832], [4.963, 5.084, 20.133], [3.2, -0.143, 22.019], [1.313, 6.858, 14.829], [4.458, 1.679, 20.188], [1.734, -0.146, 23.418], [4.108, 0.042, 18.221], [5.672, 6.839, 19.458], [1.134, 7.247, 11.85], [9.586, 1.713, 20.156], [6.761, 9.076, 18.675], [0.432, 5.108, 23.784], [4.603, 8.596, 20.105], [8.122, 5.107, 23.836], [4.314, 5.104, 22.308], [7.999, 9.298, 17.114], [5.684, 1.607, 23.779], [7.589, 6.5, 19.562], [1.705, 9.134, 19.494], [2.557, 5.363, 17.788], [4.22, 8.162, 16.384], [8.453, -0.146, 22.026], [0.478, -0.147, 21.837], [5.728, -0.147, 21.826], [0.38, 2.385, 16.065], [9.564, 5.107, 22.312], [5.24, 3.958, 11.025], [9.185, 7.691, 17.565], [9.536, -0.079, 13.881], [-0.285, 2.996, 17.918], [0.482, 3.883, 14.76], [6.25, 2.652, 14.97], [1.725, 9.034, 16.826], [3.853, 9.813, 15.135], [4.745, 3.794, 15.61], [0.361, 7.811, 16.274], [9.504, 9.126, 15.424], [3.274, 1.417, 13.917], [1.943, 5.217, 14.002], [6.31, 5.957, 12.279], [5.486, 6.426, 14.769], [5.837, 6.428, 17.438], [3.232, 3.92, 11.329], [4.614, 3.226, 18.034], [7.707, 0.606, 14.269], [9.663, 3.627, 13.147]]}, "run_times": ["melt and quench of 2 cells with the learned potential PET-MAD, 64 runs (164 atoms): 2,432 to 6,068 s each on 4 vCPUs (AMD EPYC, Intel Xeon).", "r²SCAN relaxation, 117 runs (164 atoms): 139 to 2,108 s each on 16 vCPUs (AMD EPYC, Intel Xeon).", "HSE06 single point, 2 runs (164 atoms): 415 to 482 s each on 16 vCPUs (AMD EPYC)."]}